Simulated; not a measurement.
{"formula": "PtS2Cl8", "space_group": "P2_1/c", "property": "Bader charges", "method": {"name": "r²SCAN+rVV10, with Bader's analysis of the density", "program": "our DFT code", "known_error": "In our tests on over 100 crystals, our DFT code's and VASP's mean charges of an element differed by 0.01 e in the median, and by about 0.3 e at most, in perchlorates, where our DFT code's match a calculation with all the electrons."}, "notes": ["Sites are numbered by element in the order of the structure's list, and are given only where an element's atoms differ by 0.05 e or more.", "A Bader charge is not an oxidation state: in a salt it's usually smaller, and in an alloy it also counts how the atoms share the space.", "Our own script averages the atoms' charges, and gives any maximum of the density on a bond between two like atoms of a non-metal or metalloid to those atoms.", "The values leave out spin–orbit coupling.", "The remaining notes are on the crystal's structure and ground state.", "In a crystal of molecules, the gap in r²SCAN+rVV10 was typically 35 to 45% narrower than by G₀W₀ in our tests."], "values": {"mean_charges_e": {"Pt": 0.88, "S": 0.63, "Cl": -0.27}, "charges_of_unlike_sites_e": {"Cl1": -0.39, "Cl2": -0.14, "Cl3": -0.4, "Cl4": -0.13}, "mean_basin_volumes_Å3": {"Pt": 14.9, "S": 16.5, "Cl": 27.4}}, "structure": {"cell": {"a": 6.214, "b": 7.058, "c": 12.343, "beta": 99.45}, "sites": [["Pt", "2a", 0, 0, 0], ["S", "4e", 0.2995, 0.2098, 0.0211], ["Cl", "4e", 0.1661, 0.6035, 0.3543], ["Cl", "4e", 0.2191, 0.0754, 0.415], ["Cl", "4e", 0.2555, 0.6683, 0.6226], ["Cl", "4e", 0.3044, 0.1635, 0.6668]], "relaxed_in": "r²SCAN+rVV10", "starting_structure": "a measured one from the Crystallography Open Database"}, "ground_state": {"method": "r²SCAN+rVV10", "program": "our DFT code", "energy_above_hull_meV_per_atom": 0, "magnetic_order": "none"}, "run_times": {"this_property": ["Our DFT code, r²SCAN+rVV10 single point with Bader charges (22 atoms, 72 k-points): 23 s on 16 vCPUs (AMD EPYC)."]}}